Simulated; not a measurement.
{"formula": "Sr2Cu3P4", "space_group": "Ibam", "property": "electric field gradients and quadrupole couplings", "method": {"name": "r²SCAN", "program": "dft", "known_error": "In our tests on 74 crystals, 83 quadrupole couplings of various elements lay typically 10% from the measured ones, and within 25% four times in five, though small ones can be far off."}, "notes": ["The gradients are for atoms at rest. Vzz is the tensor's principal value of largest size. A coupling is the size of eQVzz/h, for the isotope's tabulated quadrupole moment Q (Stone, IAEA, INDC(NDS)-0833, 2021). A site's number counts its element's sites in the structure's order."], "caution": "Some of these results are doubtful; see the notes after them.", "structure": {"cell": {"a": 9.312, "b": 11.857, "c": 5.962}, "sites": [["Sr", "8j", 0.2086, 0.388, 0], ["Cu", "4a", 0, 0, 0.25], ["Cu", "8g", 0, 0.2263, 0.25], ["P", "8j", 0.1293, 0.6501, 0], ["P", "8j", 0.1346, 0.1204, 0]], "relaxed_in": "r²SCAN", "starting_structure": "a guess, made by putting other elements into another crystal's structure, and relaxing or resizing it with learned potentials"}, "values": {"sites": {"Sr": {"Vzz_1e21_V_per_m2": -1.62, "asymmetry": 0.36, "isotope": "87Sr", "quadrupole_coupling_size_MHz": 11.9, "highest_NQR_line_MHz": 1.97}, "Cu1": {"Vzz_1e21_V_per_m2": -1.3, "asymmetry": 0.88, "Vzz_axis": "along b (towards a neighbouring Cu)", "isotope": "63Cu", "quadrupole_coupling_size_MHz": 6.93, "highest_NQR_line_MHz": 3.89}, "Cu2": {"Vzz_1e21_V_per_m2": 0.4, "asymmetry": 0.11, "Vzz_axis": "at 56° to its shortest bond (to P)", "isotope": "63Cu", "quadrupole_coupling_size_MHz": 2.12, "highest_NQR_line_MHz": 1.06}, "P1": {"Vzz_1e21_V_per_m2": 9.37, "asymmetry": 0.08}, "P2": {"Vzz_1e21_V_per_m2": 6.7, "asymmetry": 0.31}}}, "ground_state": {"method": "r²SCAN", "program": "dft", "energy_above_hull_meV_per_atom": 0, "magnetic_order": "none"}, "notes_on_the_results": {"notes": ["At Cu2, a coarser mesh of k-points changes the gradient by 7%.", "By Löwdin's projections, Cu1's d orbitals hold 9.74 electrons, and dxy + dx²−y² − (dxz + dyz)/2 − dz² is −0.01, with z along the axis of Vzz; Cu2's d orbitals hold 9.71 electrons, and dxy + dx²−y² − (dxz + dyz)/2 − dz² is −0.01, with z along the axis of Vzz. These counts move charge from anions to cations, so they compare only between sites with like neighbours, and to about 0.03 electron. A positive imbalance makes Vzz more positive, but uneven p orbitals, which aren't counted, often outweigh it.", "At Sr, P1 and P2, a coarser mesh of k-points may change the gradient by up to a quarter, or by 0.04 × 10²¹ V/m² where it is small.", "Where the asymmetry is near 1, Vzz's sign and axis say little."]}, "run_times": {"this_property": ["r²SCAN single point with electric field gradients, 2 runs (18 atoms): 12 s (288 k-points) and 16 s (576 k-points) on 16 vCPUs (AMD EPYC).", "r²SCAN single point (18 atoms, 288 k-points): 17 s on 16 vCPUs (AMD EPYC).", "Together these used 12 vCPU-minutes."]}}